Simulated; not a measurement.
{"formula": "Cu2ZnSnSe3S", "space_group": "P1", "property": "point defect", "of": {"defect": "Eu on Cu's site", "site": ["Cu", "1a", 0.2953, 0.7635, 0.5282]}, "method": {"name": "HSE06 supercell at one k-point, with the atoms held where r²SCAN left them after a search in PBEsol, and corrected for its size", "program": "VASP 6.6.1, with our DFT code for the band gap and the permittivities, and pydefect 0.10.1 for the correction", "known_error": "Levels of a 4f shell weren't checked against measurement, but in r²SCAN Eu's lay 1.1 and 2.9 eV nearer the valence band, in two crystals, than an empirical model of spectra puts them."}, "notes": ["Where Eu has a partly filled d or f shell, its levels are less sure, since its structures and spins come from semilocal functionals, and a hybrid too can misplace such a shell. Spin–orbit coupling is left out, though it is strong in the f shell of Eu.", "Each charge's spin was set by Hund's rule. Only the nearest neighbours are listed, so longer bonds may be left out.", "The remaining notes are on the crystal's structure and ground state.", "r²SCAN puts Cu's and Ag's filled d levels too high, so such a compound's gap is typically 0.6 to 1.1 eV too narrow, and can close."], "caution": "Some of these results are doubtful; see the notes after them.", "values": {"host_band_gap_eV": 0.91, "stable_charges": [1, 0], "further_charges_may_be_stable": true, "transition_levels": [{"charges": "+1/0", "above_valence_band_eV": null, "below_conduction_band_eV": null}]}, "structure": {"cell": {"a": 5.625, "b": 5.627, "c": 6.872, "alpha": 114.05, "beta": 113.9, "gamma": 90.16}, "sites": [["Cu", "1a", 0, 0, 0], ["Cu", "1a", 0.2953, 0.7635, 0.5282], ["Zn", "1a", 0.5277, 0.4827, 0.0084], ["Sn", "1a", 0.7702, 0.2402, 0.5157], ["Se", "1a", 0.1623, 0.6411, 0.7755], ["Se", "1a", 0.3739, 0.373, 0.2542], ["Se", "1a", 0.9134, 0.8537, 0.2547], ["S", "1a", 0.6448, 0.1129, 0.7714]], "relaxed_in": "r²SCAN", "starting_structure": "a calculated one from the Materials Project"}, "ground_state": {"method": "r²SCAN", "program": "our DFT code", "energy_above_hull_meV_per_atom": 16, "magnetic_order": "none"}, "notes_on_the_results": {"notes": ["Charges from +2 to 0 were calculated, in a supercell of 48 atoms whose images lie 10.5 Å apart. There, at one mean-value k-point, away from Γ, VASP relaxed nine defect structures with PBEsol, and then, with r²SCAN, the best at each charge that the defect held. A relaxation stops, often at its first step in the second functional, once it is predicted to gain under 4 meV more in the first or 8 meV in the second, and that gain is counted. One that runs out of steps may have up to 50 meV left. The size correction (after Kumagai and Oba) uses a static permittivity of 12.4 to 13.3 by axis, from our DFT code's perturbation theory with r²SCAN. That functional gives this crystal a direct gap of only 0.19 eV, so the permittivity is a rough one, from a coarse k-mesh that avoids the points of high symmetry. Of two sites it is on the one that is lowest at a charge of +2, by 0.10 eV in PBEsol. Its other charges were started only there, and on another site its levels may differ.", "VASP then ran HSE06 on two of the defect's structures and on the perfect cell, with the atoms held. Those are the states that were stable in r²SCAN or might become so, with any other spin that lay lowest in PBEsol but that neither of the two could hold, and the hybrid hasn't tested any other charge. The valence-band top is the perfect cell's highest level, moved by r²SCAN's step from its k-point to the true top, and the gap of 0.9 eV is HSE06's by our DFT code. These values leave out spin–orbit coupling, which narrows the ground state's gap by 0.02 eV.", "As the Fermi level rises through the gap, the defect's charge goes from +1 to 0. (+1/0) isn't settled: at a charge of 0, a further electron may well be held like the one before it, but this method can't show by how much. It isn't known whether the defect can turn negative.", "Counting from the valence-band top, the study from r²SCAN's energies, in the same gap, has (+1/0) not settled.", "At a charge of +1, with seven unpaired electrons and 99% of the atoms' spin on one Eu, it has 1 S at 2.71 Å and 3 Se at 2.80 to 2.89 Å, where Cu had 1 S at 2.27 Å and 3 Se at 2.43 Å, and lies 0.3 Å off the site.", "In HSE06 some of the charge is in a band at a charge of 0, so that state is left out.", "These further numbers aren't settled. A state at a charge of 0 isn't counted, since some of the charge is in a band. If it is counted, then by HSE06's own states, at +1 and 0, (+1/0) lies 0.57 eV inside the conduction band. The energy of so spread an electron depends on the cell. At its one k-point, the perfect crystal's lowest empty level lies 0.79 eV above the conduction-band bottom, and the electron gains up to 0.12 eV by exchange with itself."]}, "run_times": {"this_property": ["Our DFT code, r²SCAN single point (8 atoms, 4×4×4 k-mesh): 30 s on 4 vCPUs (Intel Xeon Platinum 8124M).", "Our DFT code, HSE06 single point with band energies, 2 runs (8 atoms, 100 k-points): 83 s (bands at 2 k-points) and 3.5 min (bands at 7 k-points) on 16 vCPUs.", "Our DFT code, HSE06 single point (8 atoms, 100 k-points): 2.8 min on 16 vCPUs (AMD EPYC).", "Our DFT code, r²SCAN single point with band energies (8 atoms, 5×5×5 k-mesh, bands at 4 k-points): 17 s on 4 vCPUs (Intel Xeon 6975P-C).", "Our DFT code, r²SCAN DFPT permittivity and Born charges with their ground state (8 atoms, 4×4×4 k-mesh): 10 min on 4 vCPUs (AMD EPYC 9R45).", "Our DFT code, r²SCAN DFPT Γ-point phonons with their ground state (8 atoms, 4×4×4 k-mesh): 4.3 min on 4 vCPUs (Intel Xeon 6975P-C).", "pydefect, finite-size charge corrections, 7 runs: 2 to 4 s each on 4 vCPUs, summing to 20 s.", "Its runs, timed or not, include those on the perfect crystal, and the semilocal search for the defect's structures."]}}